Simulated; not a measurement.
{"subject": "Diffusion of one Co adatom on Co(0001) with Pd in a quarter of its top layer", "series": ["Adatoms on Co(0001) with Pd in a quarter of its top layer, in which the adatom changes", "Co adatoms on Co(0001), with a solute in a quarter of its top layer, in which the solute changes"], "substrate": "The cell has Co₆₀Pd₄ and one adatom, in 10.06 × 10.06 Å at 60°, and is 22.0 Å high. It was cut from the hcp crystal (a = 2.516 Å in RPBE, and r²SCAN+rVV10's c/a of 1.626), with close-packed rows along x, and its lowest 32 atoms are held. The added element's arrangement is a chosen model, p(2×2), and wasn't compared with others, such as mixed, clustered or misfitted ones. In RPBE the slab's moments of over 0.3 μB are all parallel. The clean slab was relaxed in each semilocal method, also from one random shake, which found nothing lower by over 0.02 eV. No other reconstruction was tried, whatever the real face does.", "method": {"RPBE": "Plane-wave PAW in the DFT code, with a cutoff of 420 eV (the middle of a smooth one), 3 × 3 k-points centred on Γ, Gaussian smearing of 0.15 eV extrapolated to zero, and a dipole correction. Spin is collinear, with a free moment. Each site and saddle is converged to 0.03 eV/Å on DFT's own forces, and each saddle's DFT curvature along its path is negative or nearly zero, unless a doubt says otherwise. Forces had an SCF tolerance of 1e-6 eV an atom, which is looser than the default. Each energy had the default, and the program's search for lower electronic states. In a magnetic slab that search keeps the order of the slab's moments.", "r²SCAN+rVV10": "Converged in the same way at its own lattice constant (-2.1%), with a cutoff of 510 eV. RPBE's points didn't give its barriers, so it had a search of its own, from those paths.", "search": "The learned potential PET-OMat-S v1.0.0, corrected to this case's 14 RPBE points, proposed the structures. From 10 unlike places it found 2 sites and traced 1 path between sites, and 5 exchanges with one surface atom, of which DFT followed the lowest if it came within about 0.6 eV of the hops. Every energy here is DFT's, but which sites a saddle joins, and the stability of each point in other directions, rest on that corrected potential. An exchange that DFT didn't follow can still end far below the adatom's lowest site.", "left_out": "The energies have no zero-point or thermal part, and no spin–orbit coupling. The cell is neutral, and the surface has no defects but those named."}, "known_errors": ["No measurement on a strained, capped, alloyed or partly covered metal was compared. Against 87 measured barriers on flat faces, mostly of metals, r²SCAN+rVV10's median error is 26% (0.08 eV), more often too high than too low, which misses our mark of 20%. Between cases that share an adatom or a substrate and differ by over 0.1 eV, it has the right order in 169 of 186 pairs, with a mean error of 47% of the mean difference. The measurements have errors too, and those of different laboratories sometimes differ severalfold. On the 67 that all three have, the median errors are 25% in r²SCAN+rVV10, 26% in PBEsol and 19% in RPBE.", "Against 26 measured adsorption energies of metal atoms, nearly all on metals, r²SCAN+rVV10's median error is 26% (0.53 eV; always guessing the measured median gives 15%), and it binds too strongly in 21. That misses our mark of 10%.", "A harder search from other starts, begun on another potential, was made for 24 random cases of this sort. It changed none of 31 barriers by over 0.03 eV, and 2 more had a value in only one of the searches. Rearranged structures are only met by chance, and it met one over 0.1 eV below the usual search's lowest in 1 of those cases. In one its lowest site was 1.6 eV (20%) higher.", "In 15 random cases on flat metals, two more layers with a finer k-mesh and more vacuum changed barriers by a mean of 0.01 eV (2% of their mean size) and at most 0.03 eV, and adsorption energies by a mean of 0.04 eV (1% or less of their mean size) and at most 0.14 eV. In 1 case the larger cell gave no barrier. In one more the two cells' lowest sites were unlike structures, 2.8 eV apart.", "In 11 random cases on flat metals, a wider cell changed barriers by a mean of 0.01 eV (3% of their mean size) and at most 0.07 eV, and adsorption energies by a mean of 0.04 eV (1% of their mean size) and at most 0.11 eV. In one more the two cells' lowest sites were unlike structures, 1.1 eV apart."], "meanings": "An adsorption energy is from the clean slab and the free atom, and is negative where the atom binds. A barrier for hopping is the highest saddle on the lowest route that was found from the adatom's lowest site to a copy of it, less that site's energy. A structure counts as rearranged, and not as a site, if an atom of the slab has left its place, or if the adatom lies over 2 Å below where it would touch the slab from above (by covalent radii).", "doubts": ["Some of these results are doubtful; see the notes after them."], "energies_eV": {"barrier for hopping, in the easiest direction": {"RPBE": 0.699, "r²SCAN+rVV10": 0.589}, "adsorption energy": {"RPBE": -3.465, "r²SCAN+rVV10": -4.077}}, "rates_per_second": {"about": "At 25, 100, 250 and 400 °C, for crossing one copy of that saddle from the site that its barrier counts from, by transition-state theory with no tunnelling or recrossing. Every method takes RPBE's prefactors, which treat the adatom alone, on a held slab, as a quantum harmonic oscillator. The prefactors haven't been checked against measurements, and an error of 0.1 eV in a barrier changes a rate 49-fold at 25 °C and 5.6-fold at 400 °C.", "hopping, in the easiest direction": {"prefactor": "3.3e12, 3.3e12, 3.3e12, 3.3e12 (from vibrations of 3.1, 3.1 and 6.5 THz at the site, and 3.3 and 5.9 THz across the saddle)", "RPBE": "5.1e0, 1.2e3, 6.0e5, 1.9e7", "r²SCAN+rVV10": "3.7e2, 3.7e4, 6.9e6, 1.3e8"}}, "routes_in_RPBE": {"barrier for hopping, in the easiest direction": "Routes of this height span the whole plane. On the corrected potential one of them has 2 moves, of 2.9 and 2.9 Å, and advances by (-2.5, 4.3) Å."}, "sites_and_saddles_in_RPBE": {"lowest site": {"place": "an hcp hollow (above an atom of the second layer)", "nearest_neighbours_A": "3 Co at 2.29", "height_over_the_clean_slab's_outermost_atom_A": 1.4, "most_displaced_atom_of_the_slab": "Pd, by 0.09 Å", "adatom's_Bader_charge_e": 0.09, "adatom's_Hirshfeld_moment_muB_along_the_top_layer's": 2.14, "change_in_the_work_function_eV": -0.38, "atoms_around_the_adatom_A": "Co 0.00 0.00 0.00; Co 0.00 1.52 -1.72; Co -1.31 -0.76 -1.72; Co 1.32 -0.76 -1.72; Pd -2.51 1.45 -1.31; Pd 2.51 1.45 -1.31; Pd 0.00 -2.90 -1.31; Co 0.00 0.00 -3.69"}, "saddle of the hop": {"energy_over_the_lowest_site_eV": 0.699, "place": "0.6 Å from a bridge", "nearest_neighbours_A": "1 Co at 2.19, 1 Pd at 2.48", "height_over_the_clean_slab's_outermost_atom_A": 1.66, "most_displaced_atom_of_the_slab": "Co, by 0.12 Å", "adatom's_Bader_charge_e": 0.2, "adatom's_Hirshfeld_moment_muB_along_the_top_layer's": 2.26, "change_in_the_work_function_eV": -0.49, "adatom's_rough_share_of_the_motion_along_the_path": 0.93, "atoms_around_the_adatom_A": "Co 0.00 0.00 0.00; Co -0.32 0.58 -2.08; Pd 0.98 -1.66 -1.57; Co -1.54 -1.59 -1.91; Co 2.18 0.55 -1.90; Co -2.82 0.57 -1.96; Co 0.95 2.74 -1.96; Pd -1.56 2.74 -1.60; Co -0.30 -0.92 -3.96"}, "other site 1": {"energy_over_the_lowest_site_eV": 0.098, "place": "an fcc hollow (above no atom of the second layer)", "nearest_neighbours_A": "1 Co at 2.30, 2 Co at 2.31", "height_over_the_clean_slab's_outermost_atom_A": 1.43, "most_displaced_atom_of_the_slab": "Pd, by 0.09 Å", "adatom's_Bader_charge_e": 0.1, "adatom's_Hirshfeld_moment_muB_along_the_top_layer's": 2.16, "change_in_the_work_function_eV": -0.39, "atoms_around_the_adatom_A": "Co 0.00 0.00 0.00; Co -1.31 0.75 -1.74; Co 1.31 0.75 -1.74; Co 0.00 -1.51 -1.74; Pd 0.00 2.89 -1.34; Pd -2.51 -1.45 -1.34; Pd 2.51 -1.45 -1.34; Co 0.00 1.46 -3.70; Co -1.27 -0.73 -3.70; Co 1.27 -0.73 -3.70"}}, "in_the_other_searches": {"r²SCAN+rVV10": {"lowest site": {"place": "an fcc hollow (above no atom of the second layer)", "nearest_neighbours_A": "3 Co at 2.29", "size_of_the_adatom's_moment_muB": 2.34}, "saddle of the easiest hop": {"place": "the site atop an atom", "nearest_neighbours_A": "1 Co at 2.14, 1 Pd at 2.70", "size_of_the_adatom's_moment_muB": 2.22}}}, "clean_surface": {"work_function_eV": {"RPBE": 4.76, "r²SCAN+rVV10": 5.07}, "top_layer's_d_band_centre_from_the_Fermi_level_eV": {"RPBE": {"Co": -1.4, "Pd": -2.59}}, "largest_Hirshfeld_moment_of_an_atom_muB": {"RPBE": 1.76, "r²SCAN+rVV10": 1.93}}, "free_atom": {"moment_muB": {"RPBE": 3.0, "r²SCAN+rVV10": 3.0}}, "notes_on_the_results": {"doubts": ["The separate search in r²SCAN+rVV10 gave a lower barrier for hopping in the easiest direction. Its saddle isn't quite RPBE's, so the difference may be a missed path's, and not the functional's."]}, "run_times": ["r²SCAN+rVV10 relaxation of a bulk metal in the DFT code (2 atoms): 14 s on 8 vCPUs (AMD EPYC).", "r²SCAN+rVV10 relaxation of a clean slab (64 atoms): 376 s on 16 vCPUs (AMD EPYC).", "RPBE relaxation of a bulk metal in the DFT code (2 atoms): 13 s on 8 vCPUs (AMD EPYC).", "RPBE relaxation of a clean slab, 2 runs (64 atoms): 38 to 314 s each on 16 vCPUs (Intel Xeon).", "search for sites and paths on the learned potential PET-OMat-S v1.0.0 (65 atoms): 290 s on 8 vCPUs (AMD EPYC).", "RPBE single points that steer the search in the DFT code, 4 runs (65 atoms): 11 to 15 s each on one H100.", "search for sites and paths on the learned potential PET-OMat-S v1.0.0, corrected to the DFT points so far, 4 runs (65 atoms): 107 to 437 s each on 8 vCPUs (AMD EPYC, Intel Xeon).", "RPBE points that settle a minimum, and its search for lower states, in the DFT code, 2 runs (65 atoms): 31 to 39 s each on one H100.", "RPBE points that settle a saddle, and its search for lower states, in the DFT code (65 atoms): 83 s on one H100.", "RPBE single point of a clean slab, with the search for lower states, in the DFT code (64 atoms): 189 s on 16 vCPUs (AMD EPYC).", "RPBE states of a free atom in the DFT code (1 atoms): 30 s on 8 vCPUs (AMD EPYC).", "RPBE single points for the adatom's vibrations in the DFT code, 2 runs (65 atoms): 24 to 42 s each on one H100.", "r²SCAN+rVV10 single point of a clean slab, with the search for lower states, in the DFT code (64 atoms): 315 s on 16 vCPUs (AMD EPYC).", "r²SCAN+rVV10 states of a free atom in the DFT code (1 atoms): 152 s on 8 vCPUs (AMD EPYC).", "r²SCAN+rVV10 points that settle a minimum, and its search for lower states, in the DFT code, 2 runs (65 atoms): 41 to 48 s each on one H100.", "r²SCAN+rVV10 points that settle a saddle, and its search for lower states, in the DFT code (65 atoms): 92 s on one H100.", "r²SCAN+rVV10 single points that steer the search in the DFT code, 4 runs (65 atoms): 17 to 28 s each on one H100."]}